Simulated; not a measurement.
{"formula": "KAlSb4", "space_group": "Pnma", "property": "spin–orbit splittings at the band edges", "method": {"name": "r²SCAN with spin–orbit coupling", "program": "dft", "known_error": "In our tests on 11 semiconductors with no atom heavier than tellurium, r²SCAN's split-off energies were typically 5% under the measured ones (in Carrier and Wei, arXiv:cond-mat/0403409), while its gaps are usually too narrow, and its spin splittings have had only one test against measurement (Sakano et al., arXiv:1205.3005)."}, "notes": ["The bands, and so the gap, were made self-consistent with spin–orbit coupling, with no atom moved.", "The crystal has an inversion, which with time reversal keeps every level twofold, so no band's spins are split.", "The remaining notes are on the crystal's structure and ground state.", "Without spin–orbit coupling, a narrow gap in r²SCAN+rVV10 of a compound of Sb, Te, Hg or Tl can be too wide as well as too narrow."], "structure": {"cell": {"a": 10.4, "b": 4.229, "c": 17.908}, "sites": [["K", "4c", 0.1797, 0.25, 0.0661], ["Al", "4c", 0.315, 0.25, 0.8689], ["Sb", "4c", 0.0344, 0.25, 0.5504], ["Sb", "4c", 0.3333, 0.25, 0.4005], ["Sb", "4c", 0.3818, 0.25, 0.7244], ["Sb", "4c", 0.4353, 0.25, 0.253]], "relaxed_in": "r²SCAN+rVV10", "starting_structure": "a calculated one from the Materials Project"}, "values": {"r²SCAN_gap_without_the_coupling_eV": 0.53, "r²SCAN_gap_with_the_coupling_eV": 0.46, "valence_top_at": "Γ", "conduction_bottom_at": "Γ", "valence_spin_splitting_meV": 0, "valence_spin_splitting_coefficient_α_eV_Å": 0, "conduction_spin_splitting_meV": 0, "conduction_spin_splitting_coefficient_α_eV_Å": 0}, "ground_state": {"method": "r²SCAN+rVV10", "program": "dft", "energy_above_hull_meV_per_atom": 0, "magnetic_order": "none"}, "notes_on_the_results": {"notes": ["Without the coupling, neither edge is a threefold level that lies clear of the other bands, so no split-off energy is given."]}, "run_times": {"this_property": ["r²SCAN single point, 2 runs (24 atoms): 14 s (16 k-points) and 54 s (60 k-points) on 4 vCPUs.", "r²SCAN single point with band energies (24 atoms, 36 k-points, bands at 52 k-points): 3 s on one H100 GPU.", "r²SCAN single point with band energies (24 atoms, 36 k-points, bands at 4 k-points): 12 s on 16 vCPUs (AMD EPYC).", "r²SCAN+SOC single point with band energies (24 atoms, 20 k-points, with a search for the band edges over many further k-points): 32 s on 16 vCPUs (AMD EPYC).", "Together these used 16 vCPU-minutes and 3 s of an H100."]}}